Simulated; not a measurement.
{"formula": "HfNbAs", "space_group": "Pnma", "property": "optical response and colour of a metal", "method": {"name": "r²SCAN", "program": "dft", "known_error": "In our tests on 21 metals, its reflectance near 633 nm missed the measured one by 4 percentage points in the median, but by 19 to 28 in copper, TiN and AuAl₂, and in an earlier test by 38 in VN."}, "notes": ["The spectrum is that of independent particles, without local fields or spin–orbit coupling. The free electrons' damping isn't calculated, but taken as 0.1 eV. The transitions between bands are smeared by 0.1 eV, and their lifetimes, which would smooth peaks and dips, are left out.", "A reflectance is a flat surface's at normal incidence, and the colour is that of its mirror reflection in daylight. They and ε are means over polarisations. The film is free-standing and has that mean ε, and the sunlight is AM1.5G. The sphere is far smaller than the wavelength, and a value for a range is a mean over photon energy.", "The lowest plasmon is taken as the first energy at which ε₁ rises through zero with an ε₂ under 2, or under 5 if that zero is sharp. The strongest peak of energy loss can lie far higher. Over 8 eV ε₁ often grazes zero, so the plasmon can be many eV wide, and another zero could have counted. Its energy hasn't been tested against measurement."], "values": {"unscreened_plasma_energy_of_free_electrons_eV": 3.32, "least_unscreened_plasma_energy_over_polarisations_eV": 2.89, "polarisation_of_plasmon_and_onset": "along a", "lowest_plasmon_eV": 20.31, "interband_onset_eV": null, "reflectance_percent": {"450 nm": 49, "550 nm": 53, "633 nm": 53, "650 nm": 53}, "permittivity_at_633_nm": {"ε1": 5.0, "ε2": 23}, "interband_ε2": {"0.5 eV": 62, "0.75 eV": 40, "1 eV": 30, "1.25 eV": 26, "1.5 eV": 23, "2 eV": 23, "3 eV": 15, "5 eV": 12}, "colour_CIELAB": {"L*": 78, "a*": -1, "b*": 3, "C*": 4}, "sunlight_absorbed_by_an_opaque_piece_percent": 45, "daylight_through_a_10_nm_film_percent": 20, "width_of_hyperbolic_range_eV": 0.0, "absorption_of_a_small_sphere_in_water_um2_per_um3": {"400 to 700 nm": 13, "700 to 1350 nm": 4.9}, "mean_interband_ε2_from_800_to_2500_nm": 34}, "structure": {"cell": {"a": 7.017, "b": 3.595, "c": 8.523}, "sites": [["Hf", "4c", 0.0411, 0.25, 0.1654], ["Nb", "4c", 0.1371, 0.25, 0.5601], ["As", "4c", 0.2561, 0.25, 0.8561]], "relaxed_in": "r²SCAN", "starting_structure": "a calculated one, made by putting other elements into a structure from the Materials Project or the Crystallography Open Database and relaxing it with the learned potential PET-OMat"}, "ground_state": {"method": "r²SCAN", "program": "dft", "energy_above_hull_meV_per_atom": 0, "magnetic_order": "none"}, "notes_on_the_results": {"notes": ["The free electrons' plasma energy is 3.32 eV (3.6 along a, 2.9 along b and 3.5 along c). The plasmon is given for light polarised along a, where the crystal conducts best. That polarisation's ε₁ first rises through zero at 1.24 eV, but with an ε₂ of 25 that is too damped to count as a plasmon. The lowest zero that is sharp, or has little loss, is the plasmon at 20.31 eV.", "For light polarised along a, the ε₂ of the transitions between bands is already over 1 at 0.3 eV, the lowest energy that is looked at, so no onset is given. A clear window, in which it stays under 1 just above the plasmon, is looked for only where the plasmon lies under 5 eV.", "At 633 nm, depending on the polarisation, it reflects 53% along a, 55% along b and 51% along c, a contrast of 3 points by the unrounded values.", "The absorption of a small sphere of it in water has no strong, clear peak between 0.5 and 5 eV, but rises to 41 μm² per μm³ by 5 eV. The sphere's plasmon needs ε₁ near −3.5 and a small ε₂.", "From 4.37 eV to 5.19 eV, ε₁ is negative for one polarisation and positive for another, and that is the widest of several such stretches. But to count as hyperbolic it has to be larger in size than ε₂ in both, and no such range is 0.05 eV wide. Within that stretch it comes nearest at 4.92 eV, where ε is 0.80 + 13i along a, −0.64 + 12i along b and 0.68 + 12i along c."]}, "run_times": {"this_property": ["r²SCAN single point with independent-particle optics (12 atoms, 280 k-points, 140-point k-mesh for the optics, 214 bands, k·p interpolation between the k-points): 2.6 min on 4 vCPUs (AMD EPYC)."]}}